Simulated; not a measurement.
{"material": "amorphous ZnSnO₃", "defect": "interstitial B", "method": "These results are calculated by density functional theory, in the hybrid HSE06 unless a key names another functional. The film is modelled by 6 periodic cells, with no surface, which were chosen from 8 for a low energy and a wide gap. First the learned potential PET-MAD-S 1.6 quenched them from the melt at about 60 K/ps, with springs to keep hot anions from pairing. r²SCAN then aged each by keeping whichever of over 100 local disturbances lowered it, and r²SCAN+rVV10 relaxed it to zero stress. Plain r²SCAN then relaxed its atoms once more. Each site is a random hollow of a cell. The film only relaxes about the defect, and isn't melted or annealed with it, so an impurity that was there during growth may be bonded otherwise. The search can move the defect by a bond or more, and to another place at each charge. Our plane-wave PAW DFT code relaxed each charge at fixed volume and spin, first in r²SCAN (500 eV) from distorted starts and from the neighbouring charges' structures, and then in HSE06 (450 eV) from the best of those, at the k-point (¼, ¼, ¼), with Γ too for the band edges. Spin–orbit coupling and zero-point motion are left out. Charged cells have Kumagai and Oba's correction, and vertical levels that of Gake et al., both in our own code, with the film's dielectric constants from perturbation theory in r²SCAN, at Γ in one to three of its cells.", "known_error": "In our tests, mostly on vacancies, H and main-group guests in oxides and nitrides, a site's thermodynamic level in HSE06 moved by 0.05 eV in VASP at the same structures (root mean square), by 0.2 in a cell four times as large, and by 0.2 with 60% more starts, which moved a mean of six sites by 0.1. Most hardly moved, and a few by 1 eV or more. Those starts moved HSE06's vertical levels by 0.4 eV, and formation energies in both HSE06 and r²SCAN by 0.2, apart from two sites in Si₃N₄. Where we compared them, HSE06's gaps of such cells lay from about 1.5 eV under measured ones (SiO₂ and AlN) to about 1 over (Nb₂O₅), so whether a level near an edge is in a real film's gap isn't settled.", "check_against_measurements": "In HSE06, eleven vertical levels in amorphous oxides were 0.9 eV from measured absorption, photoemission and detrapping energies (root mean square), which misses our bar of 0.6, though an absorption also has the attraction that these leave out. The error in a change was 1.2 eV, against 2.1 for predicting none. HSE06's thermodynamic levels in two silicate glasses failed against redox potentials in melts: under 80% of pairs were in order, and changes were worse than predicting none. A melt compensates each charge and these cells don't, and the errors follow the defect's charge, by about 1 eV for each unit.", "warnings": [], "definitions": "A level is the Fermi level at which two relaxed charges are equal in energy, whatever barrier lies between them. A vertical level keeps the atoms of its first charge, and has no attraction between electron and hole. Each method's edges are its own highest filled and lowest empty levels of the same cell with nothing added. They can be tail states, and they and the film's own traps can lie on the miscoordinated atoms that a fast quench leaves. U is the level at which a charge gains an electron less that at which it loses one. It is given only at sites where every carrier is on or beside the defect, and the spin on the B changes in both steps with no bond between anions made or broken, so its mean needn't be the difference of the mean levels. A carrier counts as spread if under about half of it lies in a sphere of 15 atoms' volume. So small a cell can't hold a shallow, hydrogen-like state. A state with no unpaired electron is spin-restricted. Each method has its own state of each charge, which is the lowest that it found, except that one with a spread carrier has to be 0.7 eV lower to count, and one with a carrier trapped elsewhere 0.5 eV. Charges that weren't tried can be lower, as the film itself can trap further carriers. A bond is any contact within 0.45 Å of the covalent radii's sum that no third atom bridges at over 80°. Formation energies have the Fermi level at the method's own valence edge, and exchange atoms with α-rhombohedral B. They leave out what the glass itself gained, where undoing the defect shows a gain. If the B held all the change, its formal valence would be the charge. An atom's spin or share is that in its Voronoi cell.", "charges_tried": ["+3", "+2", "+1"], "site": "5 of 6", "place_angstrom": [10.79, 0.14, 3.14], "the_host_cells_atoms_by_number_of_bonds_in_r2scan": {"O": {"3": 44, "4": 19}, "Sn": {"5": 6, "6": 15}, "Zn": {"3": 1, "4": 15, "5": 5}}, "structure_before_relaxing_made_from_the_r2scan_host": {"lattice_angstrom": [[10.829, -0.054, -0.116], [-0.051, 10.991, 0.168], [-0.115, 0.17, 10.831]], "positions_angstrom": {"O1": [5.59, 1.34, 6.99], "O2": [10.02, 7.13, 3.83], "O3": [5.53, 1.42, 10.45], "O4": [0.97, 8.15, 5.74], "O5": [3.1, 6.61, 8.19], "O6": [7.96, 2.64, 5.92], "O7": [8.58, 5.85, 9.74], "O8": [3.0, 1.12, 8.79], "O9": [9.78, 3.94, 2.46], "O10": [4.75, 8.95, 3.37], "O11": [2.29, 5.01, 5.63], "O12": [2.45, 0.02, 1.31], "O13": [3.14, 5.42, 10.56], "O14": [0.18, 4.65, 10.52], "O15": [4.3, 9.68, 7.27], "O16": [6.32, 9.38, 0.71], "O17": [3.99, 10.98, 5.03], "O18": [1.65, 11.0, 6.86], "O19": [8.86, 8.48, 10.56], "O20": [10.04, 9.82, 4.89], "O21": [0.06, 1.63, 1.02], "O22": [8.53, 11.06, 10.57], "O23": [6.7, 10.26, 5.08], "O24": [7.37, 0.75, 2.51], "O25": [5.36, 3.75, 1.13], "O26": [0.18, 2.15, 6.53], "O27": [10.34, 6.23, 1.42], "O28": [4.1, 4.98, 3.24], "O29": [10.47, 1.85, 9.08], "O30": [9.43, 8.11, 7.89], "O31": [7.02, 9.9, 8.58], "O32": [8.67, 6.55, 5.96], "O33": [-0.08, 9.27, 1.86], "O34": [9.08, 0.14, 7.23], "O35": [9.76, 4.13, 7.56], "O36": [1.73, 3.93, 8.41], "O37": [1.72, 7.09, 3.13], "O38": [7.68, 6.02, 1.39], "O39": [1.74, 1.89, 4.02], "O40": [0.34, 10.25, 9.75], "O41": [8.08, 3.14, 0.38], "O42": [8.03, 9.15, 2.89], "O43": [6.97, 3.7, 3.3], "O44": [9.81, 1.39, 3.95], "O45": [5.64, 7.29, 9.68], "O46": [4.26, 2.4, 3.42], "O47": [1.15, 7.55, 10.08], "O48": [1.65, 4.16, 2.46], "O49": [5.39, 4.43, 5.74], "O50": [2.81, 2.67, 11.07], "O51": [6.69, 6.54, 3.9], "O52": [7.55, 2.42, 8.59], "O53": [7.12, 5.17, 7.52], "O54": [5.1, 3.88, 8.73], "O55": [4.78, 6.73, 1.62], "O56": [3.26, 2.58, 6.41], "O57": [4.83, 0.5, 1.97], "O58": [1.57, 10.34, 3.98], "O59": [0.53, 6.11, 7.54], "O60": [10.59, 4.4, 4.78], "O61": [3.67, 9.74, 10.33], "O62": [3.77, 7.46, 5.21], "O63": [6.07, 7.85, 6.53], "Sn64": [9.12, 9.78, 8.98], "Sn65": [6.37, 3.23, 7.13], "Sn66": [3.69, 0.75, 10.75], "Sn67": [3.3, 4.15, 1.37], "Sn68": [0.3, 5.53, 3.24], "Sn69": [3.69, 3.75, 4.83], "Sn70": [9.11, 6.01, 7.84], "Sn71": [0.68, 4.13, 6.64], "Sn72": [3.1, 0.59, 3.19], "Sn73": [9.31, 4.73, 0.6], "Sn74": [6.05, 5.35, 2.4], "Sn75": [2.3, 6.93, 6.41], "Sn76": [0.51, 0.6, 5.14], "Sn77": [6.04, 2.21, 2.37], "Sn78": [6.69, 6.14, 5.83], "Sn79": [0.55, 8.67, 3.74], "Sn80": [3.68, 0.59, 6.79], "Sn81": [4.95, 9.14, 5.39], "Sn82": [1.51, 5.75, 9.39], "Sn83": [6.21, 10.0, 2.59], "Sn84": [9.23, 2.17, 7.5], "Zn85": [6.58, 10.94, 10.15], "Zn86": [8.8, 9.61, 1.2], "Zn87": [7.02, 11.01, 6.89], "Zn88": [3.4, 3.05, 8.45], "Zn89": [4.63, 5.74, 9.18], "Zn90": [8.48, 10.83, 4.2], "Zn91": [3.67, 7.14, 3.21], "Zn92": [6.38, 3.17, 10.1], "Zn93": [0.3, 2.49, 2.72], "Zn94": [9.81, 8.19, 5.99], "Zn95": [5.59, 8.6, 8.3], "Zn96": [10.76, 7.73, 0.39], "Zn97": [8.34, 7.21, 2.96], "Zn98": [9.13, 1.87, 10.69], "Zn99": [0.98, 0.76, 8.34], "Zn100": [8.88, 3.23, 4.21], "Zn101": [0.57, 10.82, 0.89], "Zn102": [7.39, 7.23, 10.49], "Zn103": [1.99, 9.17, 9.72], "Zn104": [4.83, 8.13, 0.33], "Zn105": [0.9, 2.86, 10.41], "B106": [10.79, 0.14, 3.14]}}, "gap_in_hse06_ev": 2.44, "gap_in_r2scan_ev": 1.25, "levels": [{"charges": "+3/+2", "above_valence_edge_in_hse06_ev": null, "below_conduction_edge_in_hse06_ev": null, "above_valence_edge_in_r2scan_ev": 1.63, "notes_on_hse06": ["Here there is no value, as a carrier is spread over the cell at charge +2."]}, {"charges": "+2/+1", "above_valence_edge_in_hse06_ev": null, "below_conduction_edge_in_hse06_ev": null, "above_valence_edge_in_r2scan_ev": 0.59, "notes_on_hse06": ["Here there is no value, as a carrier is spread over the cell at charge +2."]}, {"charges": "+3/+1", "above_valence_edge_in_hse06_ev": 2.11, "below_conduction_edge_in_hse06_ev": 0.33, "above_valence_edge_in_r2scan_ev": 1.11, "notes_on_hse06": ["Here a carrier lies mainly on the film's atoms beyond the defect's first neighbours at charge +1, in a trap that the film has anyway or that the defect made."]}], "states_in_hse06": [{"charge": "+3", "unpaired_electrons": 0, "lowest_of_the_charges_tried_at_fermi_levels": "below 2.11 eV", "formation_energy_in_r2scan_ev": -6.4, "correction_included_in_hse06_ev": 1.22, "bonds_of_the_added_B": "O at 1.36, O at 1.40, O at 1.40 Å", "unpaired_electrons_tried_in_either_method": [0], "starts": {"HSE06": 1, "r²SCAN": 15}, "largest_force_ev_per_angstrom": 0.032, "relaxed_positions_of_atoms_that_moved_over_0.15_angstrom": {"O3": [5.57, 1.51, 10.69], "O4": [1.13, 8.12, 5.74], "O7": [8.49, 5.7, 9.74], "O12": [2.61, 0.11, 1.36], "O16": [6.39, 9.53, 0.89], "O20": [10.21, 9.75, 5.07], "O21": [-0.56, 1.26, 1.62], "O24": [7.94, 0.83, 2.14], "O25": [5.37, 3.84, 1.01], "O26": [0.07, 2.12, 6.39], "O39": [1.58, 1.82, 4.0], "O40": [0.42, 10.28, 9.91], "O43": [6.93, 3.61, 3.16], "O44": [9.58, 1.05, 3.82], "O46": [3.81, 2.63, 3.07], "O50": [2.65, 2.63, 11.04], "O55": [4.89, 6.83, 1.62], "O56": [3.28, 2.59, 6.25], "O57": [5.26, 0.71, 2.4], "Sn66": [3.65, 0.85, 10.64], "Sn77": [6.47, 2.24, 1.8], "Sn83": [6.26, 10.03, 2.81], "Zn88": [3.42, 3.16, 8.19], "Zn89": [4.57, 5.75, 9.34], "Zn90": [8.48, 10.27, 4.66], "Zn92": [6.39, 3.28, 9.91], "Zn93": [0.48, 2.7, 2.69], "Zn94": [10.06, 7.99, 6.12], "Zn100": [8.73, 3.45, 4.2], "Zn101": [0.68, 10.73, 1.04], "Zn104": [4.95, 8.26, 0.39], "Zn105": [1.01, 3.0, 10.01], "B106": [9.28, 1.03, 2.49]}}, {"charge": "+2", "unpaired_electrons": 1, "carriers": "some spread over the cell", "formation_energy_in_r2scan_ev": -4.77, "bonds_of_the_added_B": "O at 1.36, O at 1.39, O at 1.40 Å", "atoms_with_most_spin": [{"atom": "Sn66", "spin": 0.04, "from_the_added_atom_angstrom": 6.0, "bonds": "O at 2.02, O at 2.04, O at 2.04, O at 2.06, O at 2.08 Å"}], "other_minima": [{"uncorrected_energy_over_this_in_hse06_ev": 0.24, "unpaired_electrons": 1, "carriers": "some trapped elsewhere in the film"}], "unpaired_electrons_tried_in_either_method": [1], "starts": {"HSE06": 3, "r²SCAN": 25}, "largest_force_ev_per_angstrom": 0.028, "relaxed_positions_of_atoms_that_moved_over_0.15_angstrom": {"O3": [5.58, 1.51, 10.69], "O4": [1.13, 8.11, 5.74], "O7": [8.5, 5.71, 9.74], "O12": [2.62, 0.09, 1.36], "O16": [6.39, 9.51, 0.88], "O20": [10.21, 9.75, 5.07], "O21": [-0.55, 1.25, 1.63], "O24": [7.96, 0.82, 2.13], "O25": [5.39, 3.85, 1.0], "O26": [0.08, 2.12, 6.38], "O39": [1.58, 1.82, 3.99], "O40": [0.4, 10.26, 9.89], "O43": [6.94, 3.61, 3.17], "O44": [9.59, 1.04, 3.82], "O46": [3.83, 2.63, 3.06], "O50": [2.65, 2.62, 11.04], "O55": [4.9, 6.84, 1.62], "O56": [3.28, 2.58, 6.25], "O57": [5.27, 0.7, 2.41], "Sn66": [3.66, 0.84, 10.64], "Sn67": [3.34, 4.01, 1.42], "Sn77": [6.48, 2.24, 1.8], "Sn83": [6.26, 10.02, 2.8], "Zn88": [3.43, 3.15, 8.19], "Zn89": [4.58, 5.75, 9.34], "Zn90": [8.47, 10.27, 4.66], "Zn92": [6.38, 3.27, 9.91], "Zn93": [0.5, 2.69, 2.67], "Zn94": [10.06, 8.0, 6.11], "Zn100": [8.73, 3.46, 4.2], "Zn101": [0.69, 10.73, 1.02], "Zn104": [4.94, 8.26, 0.37], "Zn105": [1.01, 2.99, 10.01], "B106": [9.29, 1.03, 2.49]}}, {"charge": "+1", "unpaired_electrons": 0, "carriers": "some trapped elsewhere in the film", "lowest_of_the_charges_tried_at_fermi_levels": "above 2.11 eV", "formation_energy_in_r2scan_ev": -4.18, "correction_included_in_hse06_ev": 0.3, "bonds_of_the_added_B": "O at 1.33, O at 1.40, O at 1.40 Å", "trapped_pairs": [{"what": "a pair of electrons", "mainly_on": [{"atom": "Sn77", "share": 0.38, "from_the_added_atom_angstrom": 3.5, "bonds": "O at 2.07, O at 2.28, O at 2.35 Å"}, {"atom": "O43", "share": 0.13, "from_the_added_atom_angstrom": 3.9, "bonds": "Zn at 2.02, Sn at 2.04, Sn at 2.07 Å"}]}], "other_minima": [{"uncorrected_energy_over_this_in_hse06_ev": 1.02, "unpaired_electrons": 0, "carriers": "some spread over the cell"}], "unpaired_electrons_tried_in_either_method": [0, 2], "starts": {"HSE06": 2, "r²SCAN": 34}, "largest_force_ev_per_angstrom": 0.053, "relaxed_positions_of_atoms_that_moved_over_0.15_angstrom": {"O8": [2.97, 0.98, 8.84], "O10": [4.43, 8.85, 3.58], "O12": [2.31, 0.42, 1.26], "O13": [3.05, 5.76, 10.83], "O16": [6.48, 9.19, 0.36], "O21": [-0.36, 1.38, 1.57], "O23": [6.68, 10.17, 5.27], "O24": [8.57, 0.24, 2.41], "O25": [5.42, 3.91, 1.07], "O32": [8.59, 6.38, 5.98], "O39": [1.89, 1.9, 4.11], "O42": [7.57, 8.85, 2.78], "O44": [10.0, 1.53, 3.77], "O46": [4.23, 2.38, 3.17], "O50": [2.81, 2.85, 10.86], "O53": [6.9, 5.21, 7.58], "O55": [5.0, 7.08, 1.74], "O57": [4.73, -0.11, 1.83], "O61": [3.51, 9.51, 10.48], "O62": [3.93, 7.24, 5.38], "Sn66": [3.7, 0.53, 10.78], "Sn69": [3.65, 3.59, 4.75], "Sn70": [8.92, 6.0, 7.89], "Sn72": [3.23, 0.51, 3.16], "Sn77": [6.34, 2.14, 2.33], "Sn83": [5.68, 9.04, 2.11], "Zn86": [8.57, 9.67, 1.21], "Zn88": [3.39, 2.94, 8.63], "Zn89": [5.03, 5.69, 8.62], "Zn90": [8.22, 10.11, 4.2], "Zn91": [3.63, 6.99, 3.41], "Zn93": [0.62, 2.71, 2.76], "Zn94": [9.95, 7.99, 5.98], "Zn100": [8.84, 3.5, 4.26], "Zn102": [7.27, 7.42, 10.6], "Zn103": [1.89, 9.23, 9.57], "Zn104": [4.15, 7.36, -0.02], "Zn105": [0.99, 3.06, 10.15], "B106": [9.65, 1.0, 2.53]}}]}